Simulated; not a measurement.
{"formula": "CrH", "space_group": "P6_3/mmc", "property": "relaxed structure and ground state", "method": {"name": "r²SCAN", "program": "dft", "in_general": "The crystal is relaxed with density functional theory in a plane-wave PAW code, using r²SCAN, a meta-GGA functional, with spin. DFT starts from a learned potential's guess (PET-MAD or PET-OMat) where that lies near the starting structure, and from the starting structure too where the guess goes far. A few collinear magnetic orders are tried wherever a moment survives, and the relaxation keeps the starting symmetry unless such an order lowers it. All this is at 0 K, for perfectly ordered crystals, without zero-point energy, spin–orbit coupling, a Hubbard U or long-range dispersion forces.", "caveats": ["In our tests r²SCAN made most magnetic metals' net moments too large, a few by over half. A weak moment can be several times too large, and even a large one may not be real."]}, "notes": ["In our tests r²SCAN made most magnetic metals' net moments too large, a few by over half. A weak moment can be several times too large, and even a large one may not be real."], "structure": {"cell": {"a": 2.814, "c": 4.538}, "sites": [["Cr", "2c", "1/3", "2/3", 0.25], ["H", "2a", 0, 0, 0]], "relaxed_in": "r²SCAN", "starting_structure": "a calculated one from the Alexandria database", "before_relaxation": {"space_group": "P6_3/mmc", "cell": {"a": 2.67, "c": 4.35}, "sites": [["Cr", "2c", "1/3", "2/3", 0.25], ["H", "2a", 0, 0, 0]]}}, "values": {"volume_Å3_per_atom": 7.78, "density_g_per_cm3": 5.66, "formation_energy_eV_per_atom": 0.043, "cohesive_energy_eV_per_atom": 2.87, "band_gap_eV": 0.0, "magnetic_order": "antiferromagnetic", "net_spin_moment_μB_per_formula_unit": 0.0, "largest_atomic_spin_moment_μB": 2.34}, "notes_on_the_results": {"notes": ["Relaxed CrH: space group P6_3/mmc, 4 atoms in the primitive cell, 7.78 Å³ per atom, 5.66 g/cm³", "Neighbours: Cr has 6 H at 1.98 Å and 12 Cr (6 at 2.79 and 6 at 2.81 Å) [distorted CrH₆ trigonal prism]. H has 6 Cr at 1.98 Å.", "Formation energy: 0.043 eV per atom, from antiferromagnetic bcc Cr (space group Im-3m) and H₂ molecules.", "Magnetism: antiferromagnetic, with no net moment. Spins are opposed in 2/3 of the Cr–Cr pairs at 2.79 Å and in 2/3 at 2.81 Å. The spins form alternating (110) layers, 1.4 Å apart. The moments within atomic spheres, whose radii are about 0.4 of each atom's shortest bond and so grow with it, are Cr ±2.34 μB.", "This is the lowest state found from 23 collinear starts. On one structure close to the final one, rougher runs with fewer k-points give the states these energies in meV per Cr, by the share of Cr–Cr pairs that are opposed: this order (2/3 at 2.79 Å and 2/3 at 2.81 Å), −445; half at 2.79 Å and 2/3 at 2.81 Å, −348; 1/3 at 2.79 Å and 2/3 at 2.81 Å, −209; all at 2.79 Å and none at 2.81 Å, −194; parallel (0.4 μB on Cr), 0. With each relaxed and with the full k-points, this state lies 186 meV per Cr below the state without moments. The list leaves out further states, from −110 up.", "This order strains the crystal by up to 0.5% and shifts atoms by up to 0.07 Å, which is averaged out in the structure above. Before that averaging, Cr has 6 H (2 at 1.93 and 4 at 2.01 Å).", "Band gap (r²SCAN): none, so it is a metal. The density of states at the Fermi level, averaged over about 0.1 eV, is 0.33 per eV per atom."]}, "run_times": {"this_calculation": ["r²SCAN single point, 23 runs: from 3 s (4 atoms, 486 k-points, spin-polarised) to 6 s (8 atoms, 588 k-points, spin-polarised, light settings) on 4 vCPUs (AMD EPYC), summing to 1.7 min.", "r²SCAN single point, 8 runs (spin-polarised): from 3 s (8 atoms, 784 k-points, light settings) to 20 s (16 atoms, 384 k-points, light settings) on 16 vCPUs, summing to 65 s.", "r²SCAN relaxation, 3 runs (4 atoms): from 4 s (1,764 k-points, 6 steps) to 7 s (1,352 k-points, spin-polarised, 9 steps) on 4 vCPUs (AMD EPYC), summing to 18 s.", "r²SCAN relaxation, 6 runs: from 4 s (8 atoms, 600 k-points, spin-polarised, 4 steps) to 29 s (8 atoms, 768 k-points, spin-polarised, 14 steps) on 16 vCPUs, summing to 82 s.", "r²SCAN single point (16 atoms, 384 k-points, spin-polarised, light settings): 33 s on 16 vCPUs (AMD EPYC).", "r²SCAN single point with band energies (8 atoms, 1,344 k-points, bands at 558 k-points, spin-polarised): 6 s on 16 vCPUs (AMD EPYC).", "Together these used 58 vCPU-minutes."]}}